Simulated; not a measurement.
{"formula": "Ca3Au8Sn3", "space_group": "C2/m", "property": "relaxed structure and formation energy", "method": {"name": "r²SCAN", "program": "dft", "known_error": "On alloys and other crystals with few anions or none in our tests, it missed measured formation enthalpies by 0.05 eV per atom and volumes by 1.5% on average. Its competing phases and elements may have used any of our builds. Put on one zero, their energies agreed within 0.13 meV per atom in nine of ten, but about one magnetic run in fifty ended in another state."}, "notes": ["A learned potential took the relaxation's first steps, and DFT finished it. No distortion of lower symmetry was looked for, except any that an order of spins or orbitals brings, so the crystal may be unstable against one.", "The values with spin–orbit coupling rest on a further run, with no atom moved. All the others leave it out.", "The hull is built from a list of measured and predicted phases of these elements, in the same method. Most of those were relaxed by a learned potential and then loosely by DFT, which in a few left the potential's cell as it was.", "In our tests the cohesive energies of 22 transition metals missed by 0.4 eV per atom on average, and a compound carries its elements' errors in proportion.", "The states at the Fermi level are averaged over about 0.1 eV.", "A label such as Ca1 counts that element's sites, in the structure's order.", "The formation energy is relative to fcc Ca, fcc Au and grey Sn.", "r²SCAN puts grey tin, the reference for Sn, about 0.1 eV per atom too far below white tin, the metal (against the real difference in Mehl et al., arXiv:2010.07168). So a metal's formation energy can be about 0.1 eV too high for each Sn atom, as our fit to measured intermetallics also finds, with a wide scatter. That changes its energy above the hull only where elemental Sn is a competing phase."], "structure": {"cell": {"a": 16.738, "b": 4.661, "c": 9.642, "beta": 124.63}, "sites": [["Ca", "2a", 0, 0, 0], ["Ca", "4i", 0.2989, 0, 0.27], ["Au", "4i", 0.1295, 0, 0.8546], ["Au", "4i", 0.1349, 0, 0.4188], ["Au", "4i", 0.3423, 0, 0.9714], ["Au", "4i", 0.4981, 0, 0.681], ["Sn", "2c", 0, 0, 0.5], ["Sn", "4i", 0.3304, 0, 0.6854]], "relaxed_in": "r²SCAN", "before_relaxation": {"source": "a calculated one from the Alexandria database", "space_group": "C2/m", "cell": {"a": 16.841, "b": 4.746, "c": 9.582, "beta": 123.6}, "sites": [["Ca", "2a", 0, 0, 0], ["Ca", "4i", 0.2973, 0, 0.27], ["Au", "4i", 0.1325, 0, 0.855], ["Au", "4i", 0.1369, 0, 0.422], ["Au", "4i", 0.3419, 0, 0.973], ["Au", "4i", 0.4994, 0, 0.6819], ["Sn", "2c", 0, 0, 0.5], ["Sn", "4i", 0.3311, 0, 0.6845]]}}, "values": {"formation_energy_eV_per_atom": -0.554, "energy_above_hull_meV_per_atom": 13, "cohesive_energy_eV_per_atom": 3.66, "band_gap_eV": 0.0, "states_at_fermi_level_per_eV_per_atom": 0.37, "unenhanced_sommerfeld_coefficient_mJ_per_K2_per_mol_of_atoms": 0.87, "density_g_per_cm3": 11.01, "volume_Å3_per_atom": 22.11, "magnetic_order": "none", "formation_energy_with_spin_orbit_eV_per_atom": -0.56, "band_gap_with_spin_orbit_eV": 0.0, "states_at_fermi_level_with_spin_orbit_per_eV_per_atom": 0.37, "dimensions_of_bonding": 3, "is_polar": false, "nearest_neighbours_Å": {"Au–Sn": 2.65, "Au–Au": 2.75, "Ca–Au": 3.15}, "neighbours": {"Ca1": "8 Au (2 at 3.18, 2 at 3.32 and 4 at 3.41 Å) and 4 Sn at 3.59 Å", "Ca2": "11 Au at 3.15 to 3.75 Å and 5 Sn (2 at 3.37, 2 at 3.63 and 1 at 3.73 Å)", "Au1": "5 Au (2 at 2.75, 2 at 2.98 and 1 at 3.06 Å), 1 Sn at 2.82 Å and 4 Ca (2 at 3.15, 1 at 3.18 and 1 at 3.34 Å)", "Au2": "4 Sn (2 at 2.73, 1 at 2.78 and 1 at 2.79 Å), 2 Au at 2.98 Å and 4 Ca (1 at 3.32, 2 at 3.45 and 1 at 3.75 Å) [1 more Au at 3.64 Å]", "Au3": "1 Sn at 2.65 Å, 4 Au (2 at 2.75, 1 at 2.86 and 1 at 3.06 Å) and 5 Ca (2 at 3.19, 1 at 3.35 and 2 at 3.41 Å)", "Au4": "3 Sn (1 at 2.83 and 2 at 2.92 Å), 6 Au (1 at 2.86, 4 at 2.98 and 1 at 3.53 Å) and 2 Ca at 3.15 and 3.44 Å", "Sn1": "8 Au (2 at 2.78, 2 at 2.82 and 4 at 2.92 Å) and 4 Ca at 3.63 Å", "Sn2": "5 Au at 2.65 to 2.83 Å and 5 Ca (2 at 3.37, 2 at 3.59 and 1 at 3.73 Å)"}, "shortest_distances_of_other_pairs_Å": {"Sn–Sn": 3.81}, "lowest_mixture_of_other_formulas": [{"formula": "Ca4Au10Sn3", "space_group": "Cmce", "share_of_atoms": 0.867, "formation_energy_eV_per_atom": -0.61, "structure_is_by_analogy": true}, {"formula": "AuSn", "space_group": "P6_3/mmc", "share_of_atoms": 0.102, "formation_energy_eV_per_atom": -0.13, "structure_is_from": "the Materials Project"}, {"formula": "CaAuSn", "space_group": "Pnma", "share_of_atoms": 0.031, "formation_energy_eV_per_atom": -0.802, "structure_is_from": "the Materials Project"}], "energy_above_that_mixture_meV_per_atom": 13}, "notes_on_the_results": {"notes": ["Another structure of this formula, one built by analogy with a form of Sr₃Au₈Sn₃, in space group Pnnm, lies 7 meV per atom below the crystal. That structure has a formation energy of −0.561 eV per atom and 22.0 Å³ per atom, and is listed with 28 atoms in its primitive cell. On its own mesh of k-points, that structure's gap is zero in r²SCAN.", "No lower state came from starting with parallel spins."]}, "run_times": {"relaxation_and_ground_state": ["The learned potential PET-MAD, first guess at the structure, which DFT may not use (14 atoms): 13 s on 4 vCPUs (AMD EPYC).", "r²SCAN single point (14 atoms, 40 k-points, spin-polarised): 22 s on 4 vCPUs (AMD EPYC).", "r²SCAN single point, 4 runs (14 atoms): from 9 s (135 k-points, light settings) to 19 s (288 k-points) on 16 vCPUs (AMD EPYC), summing to 55 s.", "r²SCAN relaxation, 2 runs (14 atoms, 5 steps): 22 s (135 k-points) and 42 s (288 k-points) on 16 vCPUs (AMD EPYC).", "r²SCAN single point with band energies (14 atoms, 144 k-points, bands at 218 k-points): 41 s on 16 vCPUs (AMD EPYC).", "r²SCAN single point with density of states (14 atoms, 81 k-points, 648-point k-mesh for the density of states): 26 s on 16 vCPUs (AMD EPYC).", "r²SCAN+SOC single point with density of states (14 atoms, 81 k-points, 648-point k-mesh for the density of states): 87 s on 16 vCPUs (AMD EPYC).", "Together these used 75 vCPU-minutes."]}}